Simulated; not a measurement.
{"formula": "LuCo6Ge6", "space_group": "P6/mmm", "property": "optical response and colour of a metal", "method": {"name": "r²SCAN", "program": "dft", "known_error": "In our tests on 21 metals, its reflectance near 633 nm missed the measured one by 4 percentage points in the median, but by 19 to 28 in copper, TiN and AuAl₂, and in an earlier test by 38 in VN."}, "notes": ["The spectrum is that of independent particles, without local fields or spin–orbit coupling. The free electrons' damping isn't calculated, but taken as 0.1 eV. The transitions between bands are smeared by 0.1 eV, and their lifetimes, which would smooth peaks and dips, are left out.", "A reflectance is a flat surface's at normal incidence, and the colour is that of its mirror reflection in daylight. They and ε are means over polarisations. The film is free-standing and has that mean ε, and the sunlight is AM1.5G. The sphere is far smaller than the wavelength, and a value for a range is a mean over photon energy.", "These are the figures of the magnetic order that is given, and can change much with that order. The plasma energy and colour can be far off if the moments are false. Its magnetic order, with its orbitals, has less symmetry than the structure, and so adds to any difference between polarisations. Domains, or warmth, would average that part out.", "The lowest plasmon is taken as the first energy at which ε₁ rises through zero with an ε₂ under 2, or under 5 if that zero is sharp. The strongest peak of energy loss can lie far higher. Over 8 eV ε₁ often grazes zero, so the plasmon can be many eV wide, and another zero could have counted. Its energy hasn't been tested against measurement.", "The remaining notes are on the crystal's structure and ground state.", "r²SCAN puts the magnetic metals Cr, Fe and Co too low in energy beside many of their compounds, so one that has been made can seem unstable, most of all where that element is among its competing phases."], "caution": "The crystal's structure or ground state is in some doubt; see the notes after the results.", "values": {"unscreened_plasma_energy_of_free_electrons_eV": 2.33, "polarisation_of_plasmon_and_onset": "along c", "lowest_plasmon_eV": 19.07, "interband_onset_eV": null, "reflectance_percent": {"450 nm": 48, "550 nm": 46, "633 nm": 44, "650 nm": 44}, "permittivity_at_633_nm": {"ε1": 6.5, "ε2": 15}, "interband_ε2": {"0.5 eV": 74, "0.75 eV": 51, "1 eV": 38, "1.25 eV": 28, "1.5 eV": 24, "2 eV": 15, "3 eV": 15, "5 eV": 14}, "colour_CIELAB": {"L*": 73, "a*": 0, "b*": -2, "C*": 2}, "sunlight_absorbed_by_an_opaque_piece_percent": 47, "daylight_through_a_10_nm_film_percent": 27, "width_of_hyperbolic_range_eV": null, "absorption_of_a_small_sphere_in_water_um2_per_um3": {"400 to 700 nm": 12, "700 to 1350 nm": 4.8}, "mean_interband_ε2_from_800_to_2500_nm": 42}, "structure": {"cell": {"a": 5.041, "c": 7.748}, "sites": [["Lu", "1a", 0, 0, 0], ["Co", "6i", 0.5, 0, 0.2504], ["Ge", "2c", "1/3", "2/3", 0], ["Ge", "2d", "1/3", "2/3", 0.5], ["Ge", "2e", 0, 0, 0.3438]], "relaxed_in": "r²SCAN", "starting_structure": "a calculated one from the Materials Project"}, "ground_state": {"method": "r²SCAN", "program": "dft", "energy_above_hull_meV_per_atom": 54, "magnetic_order": "antiferromagnetic"}, "notes_on_the_results": {"notes": ["The free electrons' plasma energy is 2.33 eV (1.7 across c and 3.2 along c). The plasmon is given for light polarised along c, where the crystal conducts best. That polarisation's ε₁ first rises through zero at 0.23 eV, but with an ε₂ of 121 that is too damped to count as a plasmon. The lowest zero that is sharp, or has little loss, is the plasmon at 19.07 eV.", "Up to 8 eV, the mean ε₂ of the transitions between bands has a local peak of 79 at 0.6 eV. For light polarised along c, the ε₂ of the transitions between bands is already over 1 at 0.3 eV, the lowest energy that is looked at, so no onset is given. A clear window, in which it stays under 1 just above the plasmon, is looked for only where the plasmon lies under 5 eV.", "At 633 nm, depending on the polarisation, it reflects 42% across c and 49% along c, a contrast of 7 points.", "The absorption of a small sphere of it in water has no strong, clear peak between 0.5 and 5 eV, but rises to 37 μm² per μm³ by 5 eV. The sphere's plasmon needs ε₁ near −3.5 and a small ε₂.", "From 0.59 eV to 1.85 eV, ε₁ is negative for one polarisation and positive for another, and that is the widest of several such stretches. But to count as hyperbolic it has to be larger in size than ε₂ in both, and no such range is 0.05 eV wide. Within that stretch it comes nearest at 1.07 eV, where ε is 18 + 33i across c and −31 + 42i along c.", "The order of its spins splits polarisations that the structure makes alike, so its contrast between polarisations and any hyperbolic range may owe something to that order, and aren't given as values.", "The remaining notes are on the crystal's structure and ground state.", "DFT often gives a metal weak moments that the real one lacks, so this one's may not be real."]}, "run_times": {"this_property": ["r²SCAN single point with independent-particle optics (13 atoms, 600 k-points, 150-point k-mesh for the optics, 195 bands, k·p interpolation between the k-points, spin-polarised): 2.7 min on 16 vCPUs (AMD EPYC)."]}}